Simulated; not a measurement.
{"formula": "Ca3ZnGe5O14", "space_group": "P321", "property": "electric field gradients and quadrupole couplings", "method": {"name": "r²SCAN", "program": "dft", "known_error": "In our tests on 74 crystals, 83 quadrupole couplings of various elements lay typically 10% from the measured ones, and within 25% four times in five, though small ones can be far off."}, "notes": ["The gradients are for atoms at rest. Vzz is the tensor's principal value of largest size. A coupling is the size of eQVzz/h, for the isotope's tabulated quadrupole moment Q (Stone, IAEA, INDC(NDS)-0833, 2021). A site's number counts its element's sites in the structure's order.", "The remaining notes are on the crystal's structure and ground state.", "The gap in r²SCAN is typically 20 to 30% too narrow, by our tests."], "caution": "Some of these results are doubtful; see the notes after them.", "structure": {"cell": {"a": 8.013, "c": 5.071}, "sites": [["Ca", "3e", 0.4138, 0, 0], ["Zn", "1a", 0, 0, 0], ["Ge", "2d", "1/3", "2/3", 0.5229], ["Ge", "3f", 0.7598, 0, 0.5], ["O", "2d", "1/3", "2/3", 0.1864], ["O", "6g", 0.0845, 0.2318, 0.258], ["O", "6g", 0.1434, 0.6797, 0.6848]], "relaxed_in": "r²SCAN", "starting_structure": "a calculated one from the Alexandria database"}, "values": {"sites": {"Ca": {"Vzz_1e21_V_per_m2": 2.37, "asymmetry": 0.39, "isotope": "43Ca", "quadrupole_coupling_size_MHz": 2.34, "highest_NQR_line_MHz": 0.494}, "Zn": {"Vzz_1e21_V_per_m2": -2.5, "asymmetry": 0.0, "Vzz_axis": "along c", "isotope": "67Zn", "quadrupole_coupling_size_MHz": 7.38, "highest_NQR_line_MHz": 2.21}, "Ge1": {"Vzz_1e21_V_per_m2": -9.26, "asymmetry": 0.0, "isotope": "73Ge", "quadrupole_coupling_size_MHz": 43.9, "highest_NQR_line_MHz": 7.31}, "Ge2": {"Vzz_1e21_V_per_m2": -16.3, "asymmetry": 0.41, "isotope": "73Ge", "quadrupole_coupling_size_MHz": 77.3, "highest_NQR_line_MHz": 12.7}, "O1": {"Vzz_1e21_V_per_m2": 10.6, "asymmetry": 0.0, "isotope": "17O", "quadrupole_coupling_size_MHz": 6.55, "highest_NQR_line_MHz": 1.96}, "O2": {"Vzz_1e21_V_per_m2": 10.4, "asymmetry": 0.23, "isotope": "17O", "quadrupole_coupling_size_MHz": 6.45, "highest_NQR_line_MHz": 1.92}, "O3": {"Vzz_1e21_V_per_m2": 8.58, "asymmetry": 0.83, "isotope": "17O", "quadrupole_coupling_size_MHz": 5.31, "highest_NQR_line_MHz": 1.45}}}, "ground_state": {"method": "r²SCAN", "program": "dft", "energy_above_hull_meV_per_atom": 25, "magnetic_order": "none"}, "notes_on_the_results": {"notes": ["Where the asymmetry is near 1, Vzz's sign and axis say little."]}, "run_times": {"this_property": ["r²SCAN single point with electric field gradients (23 atoms, 180 k-points): 36 s on 4 vCPUs (AMD EPYC)."]}}